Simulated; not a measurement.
{"formula": "ZrPt2", "space_group": "I4/mmm", "property": "plasma frequency and Fermi velocity", "method": {"name": "r²SCAN", "program": "The DFT code and BoltzTraP2 26.3.1", "known_error": "In our tests on 28 metals, its plasma frequencies missed the measured ones by 13% in the median and were mostly too high, most of all in the magnets Fe and FeSn, at 1.7 and 2.6 times the measured."}, "notes": ["BoltzTraP2 interpolated the bands from 840 irreducible k-points. The sums over the Fermi surface are at 300 K, without spin–orbit coupling. The plasma frequency is Drude's, unscreened. All electrons are taken to have one mean free path λ, which isn't calculated. Correlations that make electrons heavier are left out."], "values": {"plasma_frequency_eV": 4.37, "rms_fermi_velocity_1e5_m_per_s": 5.13, "resistivity_times_mean_free_path_1e-16_ohm_m2": 14.9, "lowest_plasma_frequency_eV": 3.95, "highest_plasma_frequency_eV": 4.56, "resistivity_times_mean_free_path_along_best_axis_1e-16_ohm_m2": 14.3, "resistivity_times_mean_free_path_along_worst_axis_1e-16_ohm_m2": 16.2}, "structure": {"cell": {"a": 3.476, "c": 8.679}, "sites": [["Zr", "2a", 0, 0, 0], ["Pt", "4e", 0, 0, 0.3392]], "relaxed_in": "r²SCAN", "starting_structure": "a calculated one from the Alexandria database"}, "ground_state": {"method": "r²SCAN", "program": "dft", "energy_above_hull_meV_per_atom": 74, "magnetic_order": "none"}, "notes_on_the_results": {"notes": ["The plasma frequency is 4.56 eV in the ab plane and 3.95 along c, with a root mean square of 4.37. On their own k-mesh, these sums have 0.48 states per eV and atom at the Fermi level.", "The resistivity times λ is 14.3 × 10⁻¹⁶ Ω m² in the ab plane and 16.2 along c, with a harmonic mean of 14.9."]}, "run_times": {"this_property": ["r²SCAN single point with band energies, 5 runs (3 atoms, 864 k-points): from 9 s (bands at 320 k-points) to 19 s (bands at 840 k-points) on 4 vCPUs (Intel Xeon), summing to 71 s.", "BoltzTraP2, band interpolation and Boltzmann transport, 3 runs (3 atoms, 2 bands): from 7 s (153 irreducible k-points) to 9 s (840 irreducible k-points) on 4 vCPUs (Intel Xeon), summing to 24 s.", "Together these used 6.3 vCPU-minutes."]}}